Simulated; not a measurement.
{"formula": "MgZnSi2As4", "space_group": "I-4", "property": "piezoelectric response", "method": {"name": "r²SCAN, from the Berry phases and stresses of strained cells, the Born charges and the vibrations at Γ, at 0 K", "program": "dft", "known_error": "In our tests of r²SCAN on three crystals like wurtzite, d₃₃ was 2 to 20% from the measured one, and a soft crystal's coefficients, or those whose electrons' and atoms' parts largely cancel, can be much further off."}, "notes": ["The coefficients are the independent ones of one domain, in Voigt's notation, with x along a and y in the plane of a and b. e is for a held strain, and d for a free crystal.", "The remaining notes are on the crystal's structure and ground state.", "The gap in r²SCAN is typically 20 to 30% too narrow, by our tests."], "caution": "Some of these results are doubtful; see the notes after them.", "structure": {"cell": {"a": 5.742, "c": 10.893}, "sites": [["Mg", "2a", 0, 0, 0], ["Zn", "2c", 0, 0.5, 0.25], ["Si", "2b", 0, 0, 0.5], ["Si", "2d", 0, 0.5, 0.75], ["As", "8g", 0.2253, 0.2425, 0.6282]], "relaxed_in": "r²SCAN", "starting_structure": "a calculated one from the Open Quantum Materials Database"}, "values": {"largest_longitudinal_e_C_per_m2": 0.06, "largest_longitudinal_d_pC_per_N": 0.6, "largest_shear_d_pC_per_N": 1.5, "size_of_hydrostatic_d_pC_per_N": 0.0, "largest_longitudinal_g_mV_m_per_N": 6.0, "largest_thickness_coupling_k2_percent": 0.0, "largest_shear_thickness_coupling_k2_percent": 0.1, "largest_clamped_film_e31f_C_per_m2": 0.08, "largest_harvesting_figure_GPa": 0.1, "e_C_per_m2": {"e14": 0.04, "e15": 0.05, "e31": 0.04, "e36": -0.03}, "d_pC_per_N": {"d14": 0.7, "d15": 0.9, "d31": 0.7, "d36": -0.6}, "elastic_constants_GPa": {"C11": 110, "C12": 49.5, "C13": 55.4, "C33": 99.0, "C44": 52.5, "C66": 47.3, "C16": -0.8}}, "ground_state": {"method": "r²SCAN", "program": "dft", "energy_above_hull_meV_per_atom": 14, "magnetic_order": "none"}, "notes_on_the_results": {"notes": ["The longitudinal e is largest in size along (x, y, z) = (−0.13, 0.81, 0.58), at −0.05 C/m². Of that, +0.18 comes from the electrons with the atoms held, and −0.23 from the atoms' shifts.", "A plate's most nearly longitudinal thickness vibration has a coupling k² of under 0.1%, however the plate is cut. A shear thickness vibration's k² is up to 0.1%, with the normal along (x, y, z) = (−0.33, 0.94, 0.00). Its motion is along (x, y, z) = (0.00, 0.00, 1.00), with an e of 0.06 C/m² in size and a stiffness at zero field of 52.5 GPa. The static permittivity along that normal is 11.9.", "In a film that its substrate holds in the plane, the transverse coefficient e₃₁,f, which is the charge on its faces for a stretch in the plane, is up to 0.08 C/m² in size, with the film's normal along (x, y, z) = (0.81, 0.00, 0.58). With that normal, e₃₁,f is −0.08 C/m² for a stretch along (x, y, z) = (0.40, 0.73, −0.55), against −0.01 for one across that. Of the −0.08, +0.11 comes from the electrons with the atoms held, and −0.19 from the atoms' shifts, to which the vibration at 392 cm⁻¹ (80% Si and 20% As, by kinetic energy) gives −0.21. The harvesting figure e₃₁,f²/ε is up to 0.1 GPa, with the normal along (x, y, z) = (0.04, 0.83, 0.56), where the film's relative permittivity is 11.9.", "In size, the largest longitudinal d is 0.6 pC/N, along (x, y, z) = (−0.10, 0.81, 0.58). The largest voltage coefficient g of a plate with electrodes on its faces, which is d over the free crystal's permittivity, both along its normal, is 6.0 mV m/N, along (x, y, z) = (−0.10, 0.81, 0.58). The largest shear coefficient of any cut is 1.5 pC/N in size, with the field along c, and the shear in the plane normal to the field. The crystal isn't polar, so an equal pressure on all sides gives no polarisation.", "No total e here reaches 0.1 C/m², and two programs' values can differ by 0.02 C/m², so e and the figures that follow from it are rough."]}, "run_times": {"this_property": ["r²SCAN DFPT Γ-point phonons, permittivity and Born charges with their ground state (8 atoms, 128 k-points, 128-point k-mesh for the density and further k-points of its own for the field's response): 58 s on 16 vCPUs (AMD EPYC).", "r²SCAN single point with Berry-phase polarisation, 5 runs (8 atoms, 6×6×6 k-mesh): 28 to 61 s each on 4 vCPUs (AMD EPYC), summing to 3.7 min.", "Together these used 30 vCPU-minutes."]}}